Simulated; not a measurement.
{"formula": "MgMn5Ti(PO4)6", "space_group": "P1", "property": "electric field gradients and quadrupole couplings", "method": {"name": "r²SCAN+U (U = 1.7 eV on Mn and 1.4 eV on Ti)", "program": "dft", "known_error": "In our tests on 74 crystals, none a known magnet or with a U, 83 quadrupole couplings lay typically 10% from the measured ones, but small ones can be far off, and in four salts with nearly degenerate d orbitals Fe's Mössbauer splittings were mostly 1.6 to 3 times too large."}, "notes": ["The gradients are for atoms at rest. Vzz is the tensor's principal value of largest size. A coupling is the size of eQVzz/h, for the isotope's tabulated quadrupole moment Q (Stone, IAEA, INDC(NDS)-0833, 2021). A site's number counts its element's sites in the structure's order.", "The gradients are those of the magnetic state, whose order, uneven filling of the orbitals or slight distortion can give a site a gradient or an asymmetry that the structure's symmetry forbids. Where it makes a site's atoms differ, the largest is given. An NQR line leaves out the hyperfine field of that order, which would split it.", "The remaining notes are on the crystal's structure and ground state.", "In our tests on oxides of divalent Mn or Ni, the gap in r²SCAN with a U was mostly too narrow, by up to 1.8 eV.", "r²SCAN+U can choose the wrong magnetic order, or give one to a crystal that really has none."], "caution": "Some of these results are doubtful; see the notes after them.", "structure": {"cell": {"a": 8.553, "b": 8.668, "c": 8.596, "alpha": 61.07, "beta": 88.7, "gamma": 61.44}, "sites": [["Mg", "1a", -0.0064, 0.0082, 0.0014], ["Mn", "1a", 0.1909, 0.6866, 0.4018], ["Mn", "1a", 0.4802, 0.0634, 0.4294], ["Mn", "1a", 0.6492, 0.7542, 0.861], ["Mn", "1a", 0.7257, 0.5322, 0.2518], ["Mn", "1a", 0.9383, 0.2269, 0.62], ["Ti", "1a", 0.2921, 0.4395, 0.8345], ["P", "1a", 0.0939, 0.5394, 0.1377], ["P", "1a", 0.2072, 0.9226, 0.6279], ["P", "1a", 0.3785, 0.9697, 0.1293], ["P", "1a", 0.6095, 0.2266, 0.6423], ["P", "1a", 0.6648, 0.2653, 0.1205], ["P", "1a", 0.9016, 0.5322, 0.6367], ["O", "1a", 0.0369, 0.1231, 0.4664], ["O", "1a", 0.0715, 0.5515, 0.6318], ["O", "1a", 0.09, 0.7025, 0.1689], ["O", "1a", 0.1425, 0.9433, 0.7923], ["O", "1a", 0.1702, 0.5548, 0.9662], ["O", "1a", 0.2173, 0.3257, 0.3081], ["O", "1a", 0.2362, 0.7331, 0.6318], ["O", "1a", 0.2291, 0.9167, 0.1758], ["O", "1a", 0.286, 0.1997, 0.9664], ["O", "1a", 0.387, 0.9204, 0.6248], ["O", "1a", 0.4172, 0.3875, 0.6374], ["O", "1a", 0.4792, 0.9369, 0.2972], ["O", "1a", 0.517, 0.8356, 0.0636], ["O", "1a", 0.5274, 0.3335, 0.9507], ["O", "1a", 0.5865, 0.0632, 0.635], ["O", "1a", 0.5818, 0.2107, 0.2844], ["O", "1a", 0.6635, 0.3506, 0.4761], ["O", "1a", 0.6658, 0.4611, 0.0686], ["O", "1a", 0.7452, 0.6974, 0.6548], ["O", "1a", 0.7707, 0.1091, 0.8086], ["O", "1a", 0.8612, 0.5268, 0.464], ["O", "1a", 0.8515, 0.0813, 0.1611], ["O", "1a", 0.8955, 0.5961, 0.0817], ["O", "1a", 0.9481, 0.3084, 0.7907]], "relaxed_in": "r²SCAN+U (U = 1.7 eV on Mn and 1.4 eV on Ti)", "starting_structure": "a calculated one from the Materials Project"}, "values": {"sites": {"Mg": {"Vzz_1e21_V_per_m2": 0.58, "asymmetry": 0.99, "isotope": "25Mg", "quadrupole_coupling_size_MHz": 2.8, "highest_NQR_line_MHz": 0.741}, "Mn1": {"Vzz_1e21_V_per_m2": 6.25, "asymmetry": 0.82, "Vzz_axis": "at 89° to its shortest bond (to O)", "isotope": "55Mn", "quadrupole_coupling_size_MHz": 49.9, "highest_NQR_line_MHz": 13.6}, "Mn2": {"Vzz_1e21_V_per_m2": -4.96, "asymmetry": 0.67, "Vzz_axis": "towards a neighbouring O", "isotope": "55Mn", "quadrupole_coupling_size_MHz": 39.5, "highest_NQR_line_MHz": 11.1}, "Mn3": {"Vzz_1e21_V_per_m2": -3.06, "asymmetry": 0.92, "Vzz_axis": "at 34° to its shortest bond (to O)", "isotope": "55Mn", "quadrupole_coupling_size_MHz": 24.4, "highest_NQR_line_MHz": 6.55}, "Mn4": {"Vzz_1e21_V_per_m2": 3.8, "asymmetry": 0.47, "Vzz_axis": "at 26° to its shortest bond (to O)", "isotope": "55Mn", "quadrupole_coupling_size_MHz": 30.3, "highest_NQR_line_MHz": 8.76}, "Mn5": {"Vzz_1e21_V_per_m2": 3.66, "asymmetry": 0.73, "Vzz_axis": "at 48° to its shortest bond (to O)", "isotope": "55Mn", "quadrupole_coupling_size_MHz": 29.2, "highest_NQR_line_MHz": 8.08}, "Ti": {"Vzz_1e21_V_per_m2": -1.27, "asymmetry": 0.3, "isotope": "49Ti", "quadrupole_coupling_size_MHz": 7.61, "highest_NQR_line_MHz": 1.62}, "P1": {"Vzz_1e21_V_per_m2": 2.93, "asymmetry": 0.96}, "P2": {"Vzz_1e21_V_per_m2": 2.68, "asymmetry": 0.06}, "P3": {"Vzz_1e21_V_per_m2": 2.13, "asymmetry": 0.16}, "P4": {"Vzz_1e21_V_per_m2": -1.36, "asymmetry": 0.92}, "P5": {"Vzz_1e21_V_per_m2": 3.27, "asymmetry": 0.85}, "P6": {"Vzz_1e21_V_per_m2": 3.5, "asymmetry": 1.0}, "O1": {"Vzz_1e21_V_per_m2": -8.57, "asymmetry": 0.76, "isotope": "17O", "quadrupole_coupling_size_MHz": 5.31, "highest_NQR_line_MHz": 1.46}, "O2": {"Vzz_1e21_V_per_m2": 9.19, "asymmetry": 0.74, "isotope": "17O", "quadrupole_coupling_size_MHz": 5.69, "highest_NQR_line_MHz": 1.57}, "O3": {"Vzz_1e21_V_per_m2": 9.58, "asymmetry": 0.4, "isotope": "17O", "quadrupole_coupling_size_MHz": 5.93, "highest_NQR_line_MHz": 1.73}, "O4": {"Vzz_1e21_V_per_m2": -9.14, "asymmetry": 0.73, "isotope": "17O", "quadrupole_coupling_size_MHz": 5.66, "highest_NQR_line_MHz": 1.56}, "O5": {"Vzz_1e21_V_per_m2": 9.58, "asymmetry": 0.09, "isotope": "17O", "quadrupole_coupling_size_MHz": 5.93, "highest_NQR_line_MHz": 1.78}, "O6": {"Vzz_1e21_V_per_m2": 9.62, "asymmetry": 0.21, "isotope": "17O", "quadrupole_coupling_size_MHz": 5.95, "highest_NQR_line_MHz": 1.77}, "O7": {"Vzz_1e21_V_per_m2": 8.99, "asymmetry": 0.81, "isotope": "17O", "quadrupole_coupling_size_MHz": 5.57, "highest_NQR_line_MHz": 1.52}, "O8": {"Vzz_1e21_V_per_m2": 9.51, "asymmetry": 0.52, "isotope": "17O", "quadrupole_coupling_size_MHz": 5.89, "highest_NQR_line_MHz": 1.69}, "O9": {"Vzz_1e21_V_per_m2": 9.55, "asymmetry": 0.05, "isotope": "17O", "quadrupole_coupling_size_MHz": 5.91, "highest_NQR_line_MHz": 1.77}, "O10": {"Vzz_1e21_V_per_m2": 9.41, "asymmetry": 0.95, "isotope": "17O", "quadrupole_coupling_size_MHz": 5.83, "highest_NQR_line_MHz": 1.55}, "O11": {"Vzz_1e21_V_per_m2": 9.52, "asymmetry": 0.71, "isotope": "17O", "quadrupole_coupling_size_MHz": 5.89, "highest_NQR_line_MHz": 1.63}, "O12": {"Vzz_1e21_V_per_m2": 10.7, "asymmetry": 0.33, "isotope": "17O", "quadrupole_coupling_size_MHz": 6.63, "highest_NQR_line_MHz": 1.95}, "O13": {"Vzz_1e21_V_per_m2": 9.63, "asymmetry": 0.54, "isotope": "17O", "quadrupole_coupling_size_MHz": 5.96, "highest_NQR_line_MHz": 1.7}, "O14": {"Vzz_1e21_V_per_m2": 9.19, "asymmetry": 0.19, "isotope": "17O", "quadrupole_coupling_size_MHz": 5.69, "highest_NQR_line_MHz": 1.69}, "O15": {"Vzz_1e21_V_per_m2": 9.33, "asymmetry": 0.92, "isotope": "17O", "quadrupole_coupling_size_MHz": 5.77, "highest_NQR_line_MHz": 1.55}, "O16": {"Vzz_1e21_V_per_m2": 11.5, "asymmetry": 0.26, "isotope": "17O", "quadrupole_coupling_size_MHz": 7.12, "highest_NQR_line_MHz": 2.11}, "O17": {"Vzz_1e21_V_per_m2": 9.63, "asymmetry": 0.43, "isotope": "17O", "quadrupole_coupling_size_MHz": 5.96, "highest_NQR_line_MHz": 1.73}, "O18": {"Vzz_1e21_V_per_m2": 9.75, "asymmetry": 0.5, "isotope": "17O", "quadrupole_coupling_size_MHz": 6.04, "highest_NQR_line_MHz": 1.73}, "O19": {"Vzz_1e21_V_per_m2": 8.65, "asymmetry": 0.64, "isotope": "17O", "quadrupole_coupling_size_MHz": 5.35, "highest_NQR_line_MHz": 1.5}, "O20": {"Vzz_1e21_V_per_m2": 9.25, "asymmetry": 0.35, "isotope": "17O", "quadrupole_coupling_size_MHz": 5.73, "highest_NQR_line_MHz": 1.68}, "O21": {"Vzz_1e21_V_per_m2": 8.57, "asymmetry": 0.94, "isotope": "17O", "quadrupole_coupling_size_MHz": 5.31, "highest_NQR_line_MHz": 1.42}, "O22": {"Vzz_1e21_V_per_m2": 8.99, "asymmetry": 0.22, "isotope": "17O", "quadrupole_coupling_size_MHz": 5.57, "highest_NQR_line_MHz": 1.65}, "O23": {"Vzz_1e21_V_per_m2": 9.85, "asymmetry": 0.48, "isotope": "17O", "quadrupole_coupling_size_MHz": 6.1, "highest_NQR_line_MHz": 1.76}, "O24": {"Vzz_1e21_V_per_m2": -8.75, "asymmetry": 0.89, "isotope": "17O", "quadrupole_coupling_size_MHz": 5.42, "highest_NQR_line_MHz": 1.46}}}, "ground_state": {"method": "r²SCAN+U", "program": "dft", "energy_above_hull_meV_per_atom": 73, "magnetic_order": "ferrimagnetic", "kind_of_order_is_decided_in_this_method": false}, "notes_on_the_results": {"notes": ["By Löwdin's projections, Mn1's d orbitals hold 5.16 electrons, and dxy + dx²−y² − (dxz + dyz)/2 − dz² is +0.04, with z along the axis of Vzz; Mn2's d orbitals hold 4.94 electrons, and dxy + dx²−y² − (dxz + dyz)/2 − dz² is −0.43, with z along the axis of Vzz; Mn4's d orbitals hold 5.21 electrons, and dxy + dx²−y² − (dxz + dyz)/2 − dz² is +0.02, with z along the axis of Vzz. These counts move charge from anions to cations, so they compare only between sites with like neighbours, and to about 0.03 electron. A positive imbalance makes Vzz more positive, but uneven p orbitals, which aren't counted, often outweigh it.", "Where the asymmetry is near 1, Vzz's sign and axis say little.", "The remaining notes are on the crystal's structure and ground state.", "The magnetic order is undecided, since the lowest states are too close to rank with confidence.", "The gap depends on the order: in r²SCAN+U and on the same k-points, another state, with opposed spins and no net moment, has a gap that is 0.10 eV wider.", "The electrons with a U may settle in several states, and this is the lowest that a search found in this cell."]}, "run_times": {"this_property": ["r²SCAN+U single point with electric field gradients (37 atoms, 144 k-points, spin-polarised): 8.6 min on 16 vCPUs (Intel Xeon).", "r²SCAN+U single point (37 atoms, 144 k-points, spin-polarised): 8.3 min on 16 vCPUs (Intel Xeon).", "Together these used 4.5 vCPU-hours."]}}